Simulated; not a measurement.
{"formula": "Y2Co2Ga", "space_group": "Immm", "property": "relaxed structure and formation energy", "method": {"name": "r²SCAN", "program": "dft", "known_error": "On magnetic metals in our tests, it missed measured formation enthalpies by 0.08 eV per atom and volumes by 2% on average. Its competing phases and elements may have used any of our builds. Put on one zero, their energies agreed within 0.13 meV per atom in nine of ten, but about one magnetic run in fifty ended in another state."}, "notes": ["The hull is built from a list of measured and predicted phases of these elements, in the same method. Most of those were relaxed by a learned potential and then loosely by DFT, which in a few left the potential's cell as it was.", "In our tests the cohesive energies of 22 transition metals missed by 0.4 eV per atom on average, and a compound carries its elements' errors in proportion.", "The states at the Fermi level are averaged over about 0.1 eV.", "The formation energy is relative to hcp Y (ferromagnetic in r²SCAN, unlike the real metal; the moments lower that metal by about 40 meV per Y atom), ferromagnetic fcc Co (lower in r²SCAN than its usual form) and α-Ga.", "r²SCAN puts the magnetic metals Cr, Fe and Co too low in energy beside many of their compounds, so one that has been made can seem unstable, most of all where that element is among its competing phases. In our tests, the formation energies of CoSb, Co₂P, Zr₂Co, HfCo₂, FeGe, FeSi and Cr₃Si lay about 0.1 to 0.2 eV per atom above measured ones, but those of Pt's alloys with Cr or Fe (CrPt₃, FePt, FePt₃ and Fe₃Pt) lay about as far below.", "r²SCAN can give a metal moments that are too large, or that the real one lacks, and can choose the wrong order."], "structure": {"cell": {"a": 4.281, "b": 5.018, "c": 8.775}, "sites": [["Y", "4i", 0, 0, 0.3071], ["Co", "4g", 0, 0.2631, 0], ["Ga", "2b", 0, 0.5, 0.5]], "relaxed_in": "r²SCAN", "before_relaxation": {"source": "a calculated one from the Materials Project", "space_group": "Immm", "cell": {"a": 4.277, "b": 5.022, "c": 8.761}, "sites": [["Y", "4i", 0, 0, 0.3066], ["Co", "4g", 0, 0.2639, 0], ["Ga", "2b", 0, 0.5, 0.5]]}}, "values": {"formation_energy_eV_per_atom": -0.323, "energy_above_hull_meV_per_atom": 70, "cohesive_energy_eV_per_atom": 4.43, "band_gap_eV": 0.0, "states_at_fermi_level_per_eV_per_atom": 0.35, "unenhanced_sommerfeld_coefficient_mJ_per_K2_per_mol_of_atoms": 0.83, "density_g_per_cm3": 6.44, "volume_Å3_per_atom": 18.85, "magnetic_order": "ferromagnetic", "kind_of_order_is_decided_in_this_method": true, "net_moment_μB_per_formula_unit": 2.38, "dimensions_of_bonding": 3, "is_polar": false, "nearest_neighbours_Å": {"Co–Co": 2.38, "Co–Ga": 2.51, "Y–Co": 2.98}, "neighbours": {"Y": "6 Co (4 at 2.98 and 2 at 3.00 Å), 4 Ga (2 at 3.03 and 2 at 3.44 Å) and 5 Y (1 at 3.38 and 4 at 3.45 Å)", "Co": "2 Co at 2.38 and 2.64 Å, 2 Ga at 2.51 Å and 6 Y (4 at 2.98 and 2 at 3.00 Å)", "Ga": "4 Co at 2.51 Å and 8 Y (4 at 3.03 and 4 at 3.44 Å) [icosahedron]"}, "lowest_mixture_of_other_formulas": [{"formula": "Y3Co8", "space_group": "Im-3m", "share_of_atoms": 0.55, "formation_energy_eV_per_atom": -0.14, "structure_is_by_analogy": true}, {"formula": "Y3Ga2", "space_group": "I4/mcm", "share_of_atoms": 0.25, "formation_energy_eV_per_atom": -0.653, "structure_is_from": "the Materials Project"}, {"formula": "YGa", "space_group": "Cmcm", "share_of_atoms": 0.2, "formation_energy_eV_per_atom": -0.764, "structure_is_from": "the Materials Project"}], "energy_above_that_mixture_meV_per_atom": 70}, "notes_on_the_results": {"notes": ["DFT reaches this structure both by itself and after a learned potential has taken the relaxation's first steps. No distortion of lower symmetry was looked for, except any that an order of spins or orbitals brings, so the crystal may be unstable against one.", "Another structure of this formula, one from OQMD in space group C2/c, lies 21 meV per atom above the crystal."]}, "run_times": {"relaxation_and_ground_state": ["r²SCAN single point, 3 runs (5 atoms, spin-polarised): from 6 s (120 k-points) to 29 s (960 k-points) on 4 vCPUs, summing to 54 s.", "r²SCAN relaxation, 2 runs (5 atoms, spin-polarised): 9 s (147 k-points, 2 steps) and 37 s (540 k-points, 10 steps) on 4 vCPUs (Intel Xeon 6975P-C).", "r²SCAN relaxation (5 atoms, 432 k-points, spin-polarised, 4 steps): 8 s on 16 vCPUs (AMD EPYC).", "r²SCAN single point, 14 runs: from 5 s (5 atoms, 320 k-points, light settings) to 60 s (10 atoms, 480 k-points, spin-polarised) on 4 vCPUs, summing to 6.2 min.", "r²SCAN single point, 2 runs (spin-polarised, light settings): 7 s (10 atoms, 192 k-points) and 11 s (20 atoms, 96 k-points) on 16 vCPUs (AMD EPYC).", "r²SCAN relaxation (10 atoms, 240 k-points, spin-polarised, 7 steps): 75 s on 4 vCPUs (Intel Xeon 6975P-C).", "r²SCAN relaxation (10 atoms, 216 k-points, spin-polarised, 8 steps): 32 s on 16 vCPUs (AMD EPYC).", "r²SCAN relaxation, with its SCF unconverged (5 atoms, 432 k-points, spin-polarised): 34 s on 16 vCPUs (AMD EPYC 9R45).", "r²SCAN relaxation (5 atoms, 432 k-points, spin-polarised, 2 steps): 80 s on 16 vCPUs (Intel Xeon).", "r²SCAN single point with band energies (5 atoms, 960 k-points, bands at 369 k-points, spin-polarised): 18 s on 16 vCPUs (AMD EPYC).", "Together these used 87 vCPU-minutes."]}}